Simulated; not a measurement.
{"series": "Ni(CO)2* → Ni(CO)* + CO*, on the clean faces of conductors", "what_changes": "the face", "about": "These values are gathered from the members' own records, and the series may have further members that aren't given here. A pair of members is compared in the methods that have both. The methods disagree on it if two put it in opposite orders, each by more than any stated margin, and it's otherwise too close to tell if one is within that margin. Signs are counted likewise. A percentage is null where the mean size is within the margin. Agreement between methods doesn't show that they're right.", "quantities": [{"quantity": "the reaction's energy, in eV", "methods_and_checks": ["Plane-wave PAW DFT. rev-vdW-DF2 made the structures and vibrations, from starts that learned potentials proposed, and r²SCAN+rVV10, optB88-vdW and RPBE are single points on those structures. optB88-vdW is close kin to rev-vdW-DF2, so their agreement shows little, and RPBE has no dispersion, so it binds large fragments too weakly. A star marks what is adsorbed. Each fragment is alone in its cell on a clean face, where a film that grows is crowded and rough. Energies are electronic, with no zero-point energy unless they say so. Against 9 binding energies of H, O and small molecules on Ru, Rh and Ir, derived from measurements, the mean absolute error was 0.33 eV (29% of the mean size) in rev-vdW-DF2, 0.49 (43%) in r²SCAN+rVV10, 0.33 (29%) in optB88-vdW and 0.29 (25%) in RPBE. In rev-vdW-DF2, all of them were too strong. RPBE's error is mostly that of NH₃ and two alkanes, which it binds too weakly or not at all. In rev-vdW-DF2, 7 differences between them of over 0.2 eV (0.61 on average) were 25% off, and 100% had the right sign. So rev-vdW-DF2 missed our pass mark (0.2 eV and 25%, with differences under 50% off and 85% right in sign). Trends between faces are barely tested. No measured case had a halogen, a precursor or a large ligand, or was on Mo or a compound. In all 26 whole reactions that were checked against tabulated enthalpies (of metal halides, carbonyls and RuO₄), all four methods put the way from the gaseous precursor to the film too far uphill, by a mean 1.6 to 1.9 eV a molecule (47% to 57% of the mean size). Their spread doesn't show this error, and how it's shared among the steps is unknown."], "members": [{"member": "Ni(111)", "rev-vdW-DF2": 0.11, "r²SCAN+rVV10": 0.1, "optB88-vdW": 0.04, "RPBE": 0.01}, {"member": "NiAl(100)", "rev-vdW-DF2": -0.27, "r²SCAN+rVV10": -0.2, "optB88-vdW": -0.36, "RPBE": 0.09}, {"member": "NiAl(110)", "rev-vdW-DF2": 0.39, "r²SCAN+rVV10": 0.39, "optB88-vdW": 0.38, "RPBE": 0.28}, {"member": "NiSi(010)", "rev-vdW-DF2": -0.26, "r²SCAN+rVV10": -0.32, "optB88-vdW": -0.27, "RPBE": -0.29}, {"member": "NiSi(111)", "rev-vdW-DF2": -0.34, "r²SCAN+rVV10": -0.36, "optB88-vdW": -0.34, "RPBE": -0.4}, {"member": "NiSi₂(111)", "rev-vdW-DF2": 0.45, "r²SCAN+rVV10": 0.37, "optB88-vdW": 0.51, "RPBE": 0.41}, {"member": "Ni₂Al₃(10-11)", "rev-vdW-DF2": 0.27, "r²SCAN+rVV10": 0.31, "optB88-vdW": 0.19, "RPBE": 0.59}, {"member": "δ-Ni₂Si(100)", "rev-vdW-DF2": -0.34, "r²SCAN+rVV10": -0.34, "optB88-vdW": -0.42, "RPBE": -0.48}], "agreement": {"margin": 0.05, "all methods but RPBE": {"on_each_member's_sign": {"agree": 7, "disagree": 0, "too_close_to_tell": 1}, "on_each_pair's_order": {"agree": 22, "disagree": 1, "too_close_to_tell": 5}}, "all methods": {"on_each_member's_sign": {"agree": 6, "disagree": 1, "too_close_to_tell": 1}, "on_each_pair's_order": {"agree": 19, "disagree": 4, "too_close_to_tell": 5}}, "r²SCAN+rVV10 against rev-vdW-DF2": {"on_each_member's_sign": {"agree": 8, "disagree": 0}, "on_each_pair's_order": {"agree": 23, "disagree": 0, "too_close_to_tell": 5}, "mean_difference": -0.0075, "mean_absolute_difference_as_percent_of_the_mean_size": 11.5, "mean_absolute_difference_in_changes_between_members_as_percent_of_their_mean_size": 14.5}, "optB88-vdW against rev-vdW-DF2": {"on_each_member's_sign": {"agree": 7, "disagree": 0, "too_close_to_tell": 1}, "on_each_pair's_order": {"agree": 25, "disagree": 0, "too_close_to_tell": 3}, "mean_difference": -0.035, "mean_absolute_difference_as_percent_of_the_mean_size": 16.5, "mean_absolute_difference_in_changes_between_members_as_percent_of_their_mean_size": 15.4}, "RPBE against rev-vdW-DF2": {"on_each_member's_sign": {"agree": 6, "disagree": 1, "too_close_to_tell": 1}, "on_each_pair's_order": {"agree": 23, "disagree": 3, "too_close_to_tell": 2}, "mean_difference": 0.025, "mean_absolute_difference_as_percent_of_the_mean_size": 47.7, "mean_absolute_difference_in_changes_between_members_as_percent_of_their_mean_size": 52.6}}}, {"quantity": "the barrier, as the rise from the reactants to the highest of them, the top and the products, in eV", "methods_and_checks": ["Plane-wave PAW DFT. rev-vdW-DF2 made the structures and vibrations, from starts that learned potentials proposed, and r²SCAN+rVV10, optB88-vdW and RPBE are single points on those structures. optB88-vdW is close kin to rev-vdW-DF2, so their agreement shows little, and RPBE has no dispersion, so it binds large fragments too weakly. A star marks what is adsorbed. Each fragment is alone in its cell on a clean face, where a film that grows is crowded and rough. Energies are electronic, with no zero-point energy unless they say so. Against 15 barriers of small molecules on Ru, Rh, Ir and NiAl, derived from measurements (three are those of functionals that match molecular beams, one of them RPBE), the mean absolute error was 0.41 eV (46% of the mean size) in rev-vdW-DF2, 0.50 (55%) in r²SCAN+rVV10, 0.35 (39%) in optB88-vdW and 0.16 (18%) in RPBE. On average rev-vdW-DF2 put the 7 from the gas 0.56 eV (77%) too low, the 5 splittings on the surface 0.29 eV (31%) too low and the 3 recombinations 0.28 eV (22%) too high. In rev-vdW-DF2, 29 differences between them of over 0.2 eV (0.87 on average) were 58% off, and 86% had the right sign. So rev-vdW-DF2 missed our pass mark (0.2 eV and 25%, with differences under 50% off and 85% right in sign). RPBE met it. Trends between faces are barely tested. No measured case had a halogen, a precursor or a large ligand, or was on Mo or a silicide. In all 26 whole reactions that were checked against tabulated enthalpies (of metal halides, carbonyls and RuO₄), all four methods put the way from the gaseous precursor to the film too far uphill, by a mean 1.6 to 1.9 eV a molecule (47% to 57% of the mean size). Their spread doesn't show this error, and how it's shared among the steps is unknown."], "members": [{"member": "Ni(111)", "rev-vdW-DF2": 0.24, "r²SCAN+rVV10": 0.2, "optB88-vdW": 0.17, "RPBE": 0.18}, {"member": "NiAl(100)", "rev-vdW-DF2": 0.73, "r²SCAN+rVV10": 0.92, "optB88-vdW": 0.66, "RPBE": 0.73}, {"member": "NiAl(110)", "rev-vdW-DF2": 0.53, "r²SCAN+rVV10": 0.55, "optB88-vdW": 0.51, "RPBE": 0.47}, {"member": "NiSi(010)", "rev-vdW-DF2": 0.04, "r²SCAN+rVV10": 0.01, "optB88-vdW": 0.04, "RPBE": 0.02}, {"member": "NiSi(111)", "note": "In DFT a rough band between a minimum of the reactants and one of the products showed no saddle above both, so the top is the highest minimum on it.", "rev-vdW-DF2": 0.11, "r²SCAN+rVV10": 0.09, "optB88-vdW": 0.18, "RPBE": 0.24}, {"member": "NiSi₂(111)", "rev-vdW-DF2": 0.72, "r²SCAN+rVV10": 0.67, "optB88-vdW": 0.79, "RPBE": 0.74}, {"member": "Ni₂Al₃(10-11)", "rev-vdW-DF2": 0.85, "r²SCAN+rVV10": 1.1, "optB88-vdW": 0.81, "RPBE": 0.83}, {"member": "δ-Ni₂Si(100)", "rev-vdW-DF2": 0.15, "r²SCAN+rVV10": 0.14, "optB88-vdW": 0.08, "RPBE": 0.09}], "agreement": {"margin": 0.05, "all methods but RPBE": {"on_each_member's_sign": {"agree": 7, "disagree": 0, "too_close_to_tell": 1}, "on_each_pair's_order": {"agree": 23, "disagree": 1, "too_close_to_tell": 4}}, "all methods": {"on_each_member's_sign": {"agree": 7, "disagree": 0, "too_close_to_tell": 1}, "on_each_pair's_order": {"agree": 23, "disagree": 2, "too_close_to_tell": 3}}, "r²SCAN+rVV10 against rev-vdW-DF2": {"on_each_member's_sign": {"agree": 7, "disagree": 0, "too_close_to_tell": 1}, "on_each_pair's_order": {"agree": 26, "disagree": 0, "too_close_to_tell": 2}, "mean_difference": 0.0388, "mean_absolute_difference_as_percent_of_the_mean_size": 18.1, "mean_absolute_difference_in_changes_between_members_as_percent_of_their_mean_size": 31.7}, "optB88-vdW against rev-vdW-DF2": {"on_each_member's_sign": {"agree": 7, "disagree": 0, "too_close_to_tell": 1}, "on_each_pair's_order": {"agree": 23, "disagree": 0, "too_close_to_tell": 5}, "mean_difference": -0.0162, "mean_absolute_difference_as_percent_of_the_mean_size": 12.2, "mean_absolute_difference_in_changes_between_members_as_percent_of_their_mean_size": 17.7}, "RPBE against rev-vdW-DF2": {"on_each_member's_sign": {"agree": 7, "disagree": 0, "too_close_to_tell": 1}, "on_each_pair's_order": {"agree": 25, "disagree": 1, "too_close_to_tell": 2}, "mean_difference": -0.00875, "mean_absolute_difference_as_percent_of_the_mean_size": 11.0, "mean_absolute_difference_in_changes_between_members_as_percent_of_their_mean_size": 17.7}}}]}